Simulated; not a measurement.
{"formula": "NaLaRu2O8", "space_group": "P1", "property": "Bader charges", "method": {"name": "r²SCAN, with Bader's analysis of the density", "program": "our DFT code", "known_error": "In our tests on over 100 crystals, our DFT code's and VASP's mean charges of an element differed by 0.01 e in the median, and by about 0.3 e at most, in perchlorates, where our DFT code's match a calculation with all the electrons."}, "notes": ["Sites are numbered by element in the order of the structure's list, and are given only where an element's atoms differ by 0.05 e or more.", "A Bader charge is not an oxidation state: in a salt it's usually smaller, and in an alloy it also counts how the atoms share the space.", "Our own script averages the atoms' charges, and gives any maximum of the density on a bond between two like atoms of a non-metal or metalloid to those atoms.", "The remaining notes are on the crystal's structure and ground state.", "r²SCAN can choose the wrong magnetic order, or give one to a crystal that really has none."], "caution": "The crystal's structure or ground state is in some doubt; see the notes after the results.", "structure": {"cell": {"a": 5.103, "b": 5.423, "c": 6.794, "alpha": 111.37, "beta": 110.34, "gamma": 94}, "sites": [["Na", "1a", 0, 0, 0], ["La", "1a", 0.2381, 0.7355, 0.4747], ["Ru", "1a", 0.4701, 0.483, 0.9494], ["Ru", "1a", 0.7572, 0.2695, 0.5321], ["O", "1a", 0.1699, 0.5852, 0.7816], ["O", "1a", 0.3115, 0.4495, 0.1408], ["O", "1a", 0.4026, 0.0518, 0.3477], ["O", "1a", 0.5244, 0.1514, 0.8354], ["O", "1a", 0.6243, 0.5465, 0.6893], ["O", "1a", 0.7875, 0.7268, 0.1459], ["O", "1a", 0.8645, 0.3185, 0.3286], ["O", "1a", 0.9181, 0.0335, 0.6304]], "relaxed_in": "r²SCAN", "starting_structure": "a calculated one from the Alexandria database"}, "values": {"mean_charges_e": {"Na": 0.9, "La": 2.26, "Ru": 2.19, "O": -0.94}, "charges_of_unlike_sites_e": {"O1": -0.99, "O2": -0.96, "O3": -0.96, "O4": -0.93, "O5": -1.01, "O6": -0.88, "O7": -0.87, "O8": -0.94}, "mean_basin_volumes_Å3": {"Na": 8.5, "La": 17.9, "Ru": 10.7, "O": 14.0}}, "ground_state": {"method": "r²SCAN", "program": "our DFT code", "energy_above_hull_meV_per_atom": 42, "magnetic_order": "antiferromagnetic"}, "notes_on_the_results": {"notes": ["The remaining notes are on the crystal's structure and ground state.", "The crystal's relaxation began in space group I-4 with 12 atoms in the primitive cell, and didn't keep that symmetry.", "Without a U, the gap in r²SCAN of a compound with moments on an open d shell can be several times too narrow.", "The ground state leaves out spin–orbit coupling, which is strong on Ru, and can change or remove the moments, and with them the order and any gap."]}, "run_times": {"this_property": ["Our DFT code, r²SCAN single point with Bader charges (24 atoms, 128 k-points, spin-polarised): 56 s on 16 vCPUs (Intel Xeon)."]}}